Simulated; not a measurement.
{"formula": "Cs3Pb2NpSe6", "space_group": "C2/m", "property": "band gap", "method": {"name": "HSE06, without phonons or spin–orbit coupling", "program": "dft", "known_error": "In our tests HSE06 left no gap in two magnets that are measured to have one of about 1 eV or more."}, "notes": ["The calculation keeps the crystal's symmetry, so it could miss a gap that needs orbitals or charges to order, or atoms to pair.", "The remaining notes are on the crystal's structure and ground state.", "A partly filled 5f shell has several states in r²SCAN, and a calculation can end in one that is up to 0.1 eV per atom above the lowest, with another gap and another ranking of the magnetic orders.", "The ground state's moments on neptunium are the spins alone, without the orbital moments that spin–orbit coupling brings. The real moments on neptunium, and their order, may be quite different, or they may vanish.", "The ground state's band edges weren't searched for again with spin–orbit coupling, so its gap with that may be too wide. The ground state's two gaps alone don't show whether spin–orbit coupling has inverted the bands.", "r²SCAN+rVV10 can give a metal moments that are too large, or that the real one lacks, and can choose the wrong order."], "caution": "The crystal's structure or ground state is in some doubt; see the notes after the results.", "values": {"band_gap_eV": 0.0}, "structure": {"cell": {"a": 7.559, "b": 13.056, "c": 8.603, "beta": 106.78}, "sites": [["Cs", "2a", 0, 0, 0], ["Cs", "4g", 0, 0.3228, 0], ["Pb", "4h", 0, 0.1653, 0.5], ["Np", "2d", 0, 0.5, 0.5], ["Se", "4i", 0.2551, 0, 0.6942], ["Se", "8j", 0.2178, 0.3446, 0.6889]], "relaxed_in": "r²SCAN+rVV10", "starting_structure": "a calculated one from the Alexandria database"}, "ground_state": {"method": "r²SCAN+rVV10", "program": "dft", "energy_above_hull_meV_per_atom": 0, "band_gap_eV": 0.0, "band_gap_with_spin_orbit_eV": 0.12, "magnetic_order": "antiferromagnetic", "kind_of_order_is_decided_in_this_method": false}, "notes_on_the_results": {"notes": ["The remaining notes are on the crystal's structure and ground state.", "The magnetic order is undecided, since the states that were compared may fill their orbitals differently.", "The ground state's Fermi level lies about 0.4 eV below a gap of about 0.8 eV, with 2 holes between them for every 24 atoms. r²SCAN puts the filled 5f levels of neptunium too high and the empty ones too low, which can close a gap."]}, "run_times": {"this_property": ["HSE06 single point with band energies, 2 runs (24 atoms, 12 k-points, bands at 11 k-points, spin-polarised): 61 to 88 min each on 32 vCPUs (Intel Xeon).", "PBEsol+U single point, 3 runs (24 atoms, 4 k-points, spin-polarised): 42 to 94 s each on 4 vCPUs (Intel Xeon), summing to 3.8 min.", "PBEsol+U single point (24 atoms, 4 k-points, spin-polarised): 2.6 min on 16 vCPUs (Intel Xeon).", "PBEsol+U search for the lowest filling of the orbitals (24 atoms, 4 k-points, spin-polarised, light settings): 13 min on 4 vCPUs (Intel Xeon).", "Together these used 81 vCPU-hours."]}}